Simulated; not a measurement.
{"formula": "Ti8PtSn2", "space_group": "C2/m", "property": "a calculation that gave no result", "of": {"calculation": "magnetocrystalline anisotropy", "settings": {"functional": "r2SCAN", "self-consistent": false}}, "method": {"name": "magnetocrystalline anisotropy, for the crystal as relaxed in r²SCAN", "program": "dft"}, "notes": ["The remaining notes are on the crystal's structure and ground state.", "r²SCAN can give a metal moments that are too large, or that the real one lacks, and can choose the wrong order."], "structure": {"cell": {"a": 15.506, "b": 4.704, "c": 5.328, "beta": 94.32}, "sites": [["Ti", "4i", 0.086, 0, 0.5534], ["Ti", "4i", 0.1613, 0, 0.1104], ["Ti", "4i", 0.2665, 0, 0.6631], ["Ti", "4i", 0.4568, 0, 0.7265], ["Pt", "2a", 0, 0, 0], ["Sn", "4i", 0.3478, 0, 0.1999]], "relaxed_in": "r²SCAN", "starting_structure": "a calculated one from the Alexandria database"}, "ground_state": {"method": "r²SCAN", "program": "dft", "energy_above_hull_meV_per_atom": 87, "magnetic_order": "antiferromagnetic"}, "notes_on_the_results": {"notes": ["The anisotropy is not settled, since the spins' response to spin–orbit coupling could not be solved."]}, "run_times": {"this_calculation": ["r²SCAN single point with force-theorem magnetic anisotropy, stopped by an error (11 atoms, 192 k-points, spin-polarised): 3.4 min on 16 vCPUs (Intel Xeon)."]}}